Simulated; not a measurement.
{"formula": "Ga4V2O9", "space_group": "P-3c1", "property": "magnetic ground state among collinear orders", "method": {"name": "r²SCAN+U (U = 1 eV on V)", "program": "dft", "known_error": "On oxides and halides with a U in our tests, it told rightly whether a magnet has a net moment or is an antiferromagnet in 158 of 184, missed measured ordered moments by 0.3 μB on average, and gave an order to 10 of 11 that really have none. Its competing phases and elements may have used one too. Put on one zero, their energies agreed within 0.13 meV per atom in nine of ten, but about one magnetic run in fifty ended in another state."}, "notes": ["The moments are spins alone, and a site's is that within a sphere whose radius is about 0.4 of its atom's shortest bond.", "In our tests on oxides, the gap in r²SCAN with a U missed measured ones by 0.5 eV on average, and was about as often too wide as too narrow."], "caution": "Some of these results are doubtful; see the notes after them.", "values": {"magnetic_order": "antiferromagnetic", "kind_of_order_is_decided_in_this_method": true, "net_moment_μB_per_formula_unit": 0.0, "site_moments_μB": {"V": [1.53, -1.53]}, "list_of_orders": [{"order": "the ground state's order (spins opposed in none of the V–V pairs at 2.82 Å, none at 3.96 Å and 2/3 at 5.02 Å)", "energy_meV_per_magnetic_atom": -2.8}, {"order": "spins opposed in none of the V–V pairs at 2.82 Å, all at 3.96 Å and 2/3 at 5.02 Å", "energy_meV_per_magnetic_atom": -2.5}, {"order": "spins opposed in none of the V–V pairs at 2.82 Å, all at 3.96 Å and none at 5.02 Å", "energy_meV_per_magnetic_atom": -0.6}, {"order": "spins opposed in all of the V–V pairs at 2.82 Å, none at 3.96 Å and 2/3 at 5.02 Å", "energy_meV_per_magnetic_atom": -0.2}, {"order": "parallel spins", "energy_meV_per_magnetic_atom": 0}]}, "structure": {"cell": {"a": 5.019, "c": 13.554}, "sites": [["Ga", "4d", "1/3", "2/3", 0.0218], ["Ga", "4d", "1/3", "2/3", 0.3132], ["V", "4c", 0, 0, 0.146], ["O", "6f", 0.3072, 0, 0.25], ["O", "12g", 0.0292, 0.3674, 0.9174]], "relaxed_in": "r²SCAN+U (U = 1 eV on V)", "starting_structure": "a calculated one from the Alexandria database"}, "ground_state": {"method": "r²SCAN+U", "program": "dft", "energy_above_hull_meV_per_atom": 41}, "notes_on_the_results": {"notes": ["By their coarse meshes of k-points, the list's energies can be several meV off.", "Spins are parallel out to 3.96 Å, and opposed in 2/3 of the V–V pairs at 5.02 Å and in 2/3 at 5.76 Å. The spins form alternating (100) layers, 4.3 Å apart.", "This is the lowest state found from ten collinear starts. The list's distances and energies, per V, are from rougher runs with fewer k-points, on the structure relaxed from parallel spins. With the full k-points, and relaxed only where that promised a gain, this state lies 2.8 meV per V below parallel spins. Relaxing this order promised next to no gain, so its structure is the one to which the parallel start relaxed. The list leaves out further states, from +0.1 up.", "The electrons with a U may settle in several states, and this is the lowest that a search found in this cell."]}}